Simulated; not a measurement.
{"formula": "Ba2Cu2ZrS5", "space_group": "C2/m", "property": "spin–orbit splittings at the band edges", "method": {"name": "r²SCAN with spin–orbit coupling", "program": "dft", "known_error": "In our tests on 11 semiconductors with no atom heavier than tellurium, r²SCAN's split-off energies were typically 5% under the measured ones (in Carrier and Wei, arXiv:cond-mat/0403409), while its gaps are usually too narrow, and its spin splittings have had only one test against measurement (Sakano et al., arXiv:1205.3005)."}, "notes": ["The bands, and so the gap, were made self-consistent with spin–orbit coupling, with no atom moved.", "The crystal has an inversion, which with time reversal keeps every level twofold, so no band's spins are split.", "Coordinates of k are in the reciprocal axes of the conventional cell.", "The remaining notes are on the crystal's structure and ground state.", "r²SCAN puts Cu's and Ag's filled d levels too high, so such a compound's gap is typically 0.6 to 1.1 eV too narrow, and can close."], "structure": {"cell": {"a": 13.687, "b": 3.954, "c": 9.175, "beta": 116}, "sites": [["Ba", "4i", 0.1784, 0, 0.701], ["Cu", "4i", 0.4496, 0, 0.7099], ["Zr", "2a", 0, 0, 0], ["S", "2d", 0, 0.5, 0.5], ["S", "4i", 0.1423, 0, 0.2995], ["S", "4i", 0.3906, 0, 0.0547]], "relaxed_in": "r²SCAN", "starting_structure": "a calculated one, made by putting other elements into a structure from the Materials Project or the Crystallography Open Database and relaxing it with the learned potential PET-OMat"}, "values": {"r²SCAN_gap_without_the_coupling_eV": 0.33, "r²SCAN_gap_with_the_coupling_eV": 0.33, "valence_top_at": "Γ", "conduction_bottom_at": "zone-boundary point k = (1, 0, 0)", "valence_spin_splitting_meV": 0, "valence_spin_splitting_coefficient_α_eV_Å": 0, "conduction_spin_splitting_meV": 0, "conduction_spin_splitting_coefficient_α_eV_Å": 0}, "ground_state": {"method": "r²SCAN", "program": "dft", "energy_above_hull_meV_per_atom": 0, "magnetic_order": "none"}, "notes_on_the_results": {"notes": ["Without the coupling, neither edge is a threefold level that lies clear of the other bands, so no split-off energy is given."]}, "run_times": {"this_property": ["r²SCAN+SOC single point with band energies (10 atoms, 81 k-points, with a search for the band edges over many further k-points): 15 s on 16 vCPUs (AMD EPYC)."]}}